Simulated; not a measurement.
{"formula": "TiPd15Sn4", "space_group": "P4/mmm", "property": "Bader charges", "method": {"name": "r²SCAN, with Bader's analysis of the density", "program": "our DFT code", "known_error": "In our tests on over 100 crystals, our DFT code's and VASP's mean charges of an element differed by 0.01 e in the median, and by about 0.3 e at most, in perchlorates, where our DFT code's match a calculation with all the electrons."}, "notes": ["Sites are numbered by element in the order of the structure's list, and are given only where an element's atoms differ by 0.05 e or more.", "A Bader charge is not an oxidation state: in a salt it's usually smaller, and in an alloy it also counts how the atoms share the space.", "Our own script averages the atoms' charges, and gives any maximum of the density on a bond between two like atoms of a non-metal or metalloid to those atoms.", "Electrons between the atoms, as in an electride, count as an atom's unless the density has a maximum there.", "The values leave out spin–orbit coupling."], "values": {"mean_charges_e": {"Ti": 1.6, "Pd": -0.34, "Sn": 0.86}, "charges_of_unlike_sites_e": {"Pd1": -0.44, "Pd2": -0.29, "Pd3": -0.31, "Pd4": -0.3, "Pd5": -0.41, "Pd6": -0.29}, "mean_basin_volumes_Å3": {"Ti": 9.6, "Pd": 16.2, "Sn": 15.5}}, "structure": {"cell": {"a": 3.981, "c": 19.89}, "sites": [["Ti", "1a", 0, 0, 0], ["Pd", "1c", 0.5, 0.5, 0], ["Pd", "2e", 0, 0.5, 0.5], ["Pd", "2h", 0.5, 0.5, 0.1959], ["Pd", "2h", 0.5, 0.5, 0.3984], ["Pd", "4i", 0, 0.5, 0.094], ["Pd", "4i", 0, 0.5, 0.2974], ["Sn", "2g", 0, 0, 0.1977], ["Sn", "2g", 0, 0, 0.3994]], "relaxed_in": "r²SCAN", "starting_structure": "a calculated one from the Alexandria database"}, "ground_state": {"method": "r²SCAN", "program": "our DFT code", "energy_above_hull_meV_per_atom": 0, "magnetic_order": "none"}, "run_times": {"this_property": ["Our DFT code, r²SCAN single point with Bader charges (20 atoms, 676 k-points): 51 s on 16 vCPUs (Intel Xeon)."]}}